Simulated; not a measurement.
{"step": "CH2CH* → C2H2* + H*", "face": "Rh(211)", "about": "Part of a network of reactions for the thermal atomic layer deposition of Rh on itself. The slab was cut from the crystal at rev-vdW-DF2's lattice (a = 3.811 Å), and is 8.4 Å thick, with its lowest 50% of atoms held. It has (111) terraces three atoms wide, between (100) steps. In rev-vdW-DF2's tests of this slab with Cl, CO and an adatom, a finer k-mesh than the energies' moved an energy of adsorption by up to 0.02 eV (1.3%), a wider cell (where the site was the same) by 0.006 eV (0.4%), and more held layers by 0.03 eV (1.7%), where the percentages are of those energies' mean size. The clean slab has no moment in rev-vdW-DF2, but r²SCAN+rVV10 has a magnetic state that is 2 meV an atom lower, which isn't used.", "method": "Plane-wave PAW DFT in our DFT code. rev-vdW-DF2 made the structures and vibrations, from starts that learned potentials proposed, and r²SCAN+rVV10, optB88-vdW and RPBE are single points on those structures. optB88-vdW is close kin to rev-vdW-DF2, so their agreement shows little, and RPBE has no dispersion, so it binds large fragments too weakly. A star marks what is adsorbed. Each fragment is alone in its cell on a clean face, where a film that grows is crowded and rough. Energies are electronic, with no zero-point energy unless they say so. The slab is Rh72, with its lowest 36 atoms held, in a cell of 1.07 nm² by 25 Å, with a dipole correction. Its k-mesh is 2×2 shifted for structures and 3×3 for energies, which are extrapolated from a Gaussian smearing of 0.2 eV. Each energy had a search for lower electronic states. rev-vdW-DF2's also tested for a magnet, and the other methods have spin only where it found one. Wavenumbers are with the slab held still, so by the reduced mass the stretch of a bond to one of its atoms is too low, by up to about half where that atom is much the lighter. Reactants and products are each at their lowest found, and apart, from runs that aren't among those timed here. Atoms count as bonded within 1.22 times the sum of their covalent radii plus 0.1 Å, and hollows of different stacking aren't told apart.", "search": "The learned potential PET-MAD began 18 scans and 40 guesses with the bonds half made, and refined the lowest, which it also tried at 24 other places. Another learned potential climbed from 32 copies of the lowest tops. DFT tried 4 of the lowest paths, and a lower one may exist. Moves between sites and conformers are taken to be faster than the step. One calculator jumped between all these structures, which is the likely cause of any warning on its trajectory's energy.", "known_errors": ["Against 15 barriers of small molecules on Ru, Rh, Ir and NiAl, derived from measurements (three are those of functionals that match molecular beams, one of them RPBE), the mean absolute error was 0.41 eV (46% of the mean size) in rev-vdW-DF2, 0.50 (55%) in r²SCAN+rVV10, 0.35 (39%) in optB88-vdW and 0.16 (18%) in RPBE. On average rev-vdW-DF2 put the 7 from the gas 0.56 eV (77%) too low, the 5 splittings on the surface 0.29 eV (31%) too low and the 3 recombinations 0.28 eV (22%) too high. In rev-vdW-DF2, 29 differences between them of over 0.2 eV (0.87 on average) were 58% off, and 86% had the right sign. So rev-vdW-DF2 missed our pass mark (0.2 eV and 25%, with differences under 50% off and 85% right in sign). RPBE met it. Trends between faces are barely tested. No measured case had a halogen, a precursor or a large ligand, or was on Mo or a silicide.", "A random 162 steps were searched again on PET-MAD alone, about three times as hard and from another seed. In rev-vdW-DF2 its top was over 0.1 eV lower (about 14% of a typical barrier) in 24, and that much higher in 11. Only 10 of the lower ones were converged saddles that lead to the products, and those were at most 0.5 eV lower.", "As a test of the program alone, VASP made r²SCAN+rVV10 single points on the same structures for 1099 steps of smaller fragments without spin. Its barriers differed from our DFT code's by a mean 0.004 eV (0.6% of their mean size), and by at most 0.03."], "outcome": "The top is a saddle that was converged on DFT's forces, with a negative curvature along its mode. DFT relaxations from its two sides gave the structures before and after it. Those could stop at 0.05 eV/Å, so either may be a shelf and no true minimum.", "top_above_the_reactants_eV": {"rev-vdW-DF2": 0.35, "r²SCAN+rVV10": 0.23, "optB88-vdW": 0.54, "RPBE": 0.71, "range": "0.48 eV, 105% of their mean size (0.31 eV without RPBE)"}, "reaction_energy_eV": {"rev-vdW-DF2": -0.49, "r²SCAN+rVV10": -0.64, "optB88-vdW": -0.36, "RPBE": -0.11, "range": "0.53 eV, 132% of their mean size (0.28 eV without RPBE)", "signs": "agree"}, "rates": {"about": "By transition-state theory, at kT/h over the highest in free energy of the top and the two sides, with no tunnelling, diffusion or count of equivalent paths. Where two fragments meet, a constant is per site, and is to be multiplied by both coverages. The adsorbate's atoms vibrate harmonically on a rigid slab, with imaginary modes and those under 50 cm⁻¹ raised to that, which understates the entropy of what is loosely bound.", "°C": [200, 300, 400], "forward": {"rev-vdW-DF2_zero_point_change_to_the_top_eV": -0.19, "rev-vdW-DF2_prefactor_over_the_top_at_300_°C_per_s": "2.4e+12", "log10_rate_constant_per_s": {"rev-vdW-DF2": [10.7, 11.0, 11.3], "r²SCAN+rVV10": [11.9, 12.1, 12.1], "optB88-vdW": [8.6, 9.3, 9.8], "RPBE": [6.8, 7.8, 8.5], "range": [5.1, 4.3, 3.6], "range_without_RPBE": [3.3, 2.8, 2.3]}}, "backward": {"rev-vdW-DF2_zero_point_change_to_the_top_eV": -0.05, "rev-vdW-DF2_prefactor_over_the_top_at_300_°C_per_s": "7.1e+12", "log10_rate_constant_per_s": {"rev-vdW-DF2": [4.4, 5.9, 7.0], "r²SCAN+rVV10": [4.1, 5.6, 6.7], "optB88-vdW": [3.7, 5.3, 6.5], "RPBE": [4.6, 6.0, 7.1], "range": [0.9, 0.7, 0.6], "range_without_RPBE": [0.7, 0.6, 0.5]}}}, "in_rev-vdW-DF2": {"apart": {"CH2CH*": "C to 2 Rh; C to 1 Rh", "C2H2*": "C to 2 Rh (×2)", "H*": "H to 2 Rh"}, "along_the_path": {"before": {"eV_against_the_top_on_the_structures_mesh": -0.14, "parting_C3–H5_Å": 1.17, "bonded": "C to 3 Rh; H to 1 Rh (×2); C to 2 Rh"}, "top": {"eV_against_the_top_on_the_structures_mesh": 0.0, "parting_C3–H5_Å": 1.51, "bonded": "C to 3 Rh; H to 1 Rh (×2); C to 2 Rh"}, "after": {"eV_against_the_top_on_the_structures_mesh": -0.79, "parting_C3–H5_Å": 2.91, "bonded": "C to 3 Rh; H to 1 Rh; C to 2 Rh; H to 2 Rh"}}, "at_the_top": {"bonds_to_the_slab_Å": {"C1–Rh(s)": [2.05, 2.06, 2.25], "H2–Rh(s)": [1.91], "C3–Rh(s)": [2.06, 2.13], "H5–Rh(s)": [1.62]}, "own_bonds_Å": {"C1–H2": 1.17, "C1–C3": 1.46, "C3–H4": 1.1}, "bader_charge_e": -0.4, "bader_charges_e": {"C1": -0.28, "H2": 0.02, "C3": -0.2, "H4": 0.07, "H5": 0.0}, "work_function_eV": {"clean": 5.15, "with_it": 4.87}, "d_band_centre_of_the_bonded_atoms_when_clean_eV": -1.76, "largest_move_of_a_slab_atom_Å": 0.11, "wavenumbers_cm-1": "795i 270 317 357 452 515 541 660 877 1039 1083 1244 1847 2256 2945", "structure_Å": "C1 0.00 0.00 0.23; H2 0.58 0.76 0.90; C3 -0.80 -0.91 1.04; H4 -0.96 -0.64 2.10; H5 0.03 -2.10 1.47; Rh(s) 0.93 -1.01 -1.30; Rh(s) -1.17 0.71 -1.31; Rh(s) 1.31 1.60 -0.65; Rh(s) -2.60 -1.07 0.05; Rh(s) -0.49 -2.79 0.09"}}, "run_times": ["a search for a fragment's poses with the learned potential PET-MAD (77 atoms): 124 s on 16 vCPUs (AMD EPYC).", "a search for a step's saddles with the learned potential PET-MAD (77 atoms): 802 s on 16 vCPUs (Intel Xeon).", "rev-vdW-DF2 search for a saddle and its ends in our DFT code, with the learned potential PET-MAD choosing the steps, 2 runs (77 atoms): 456 to 984 s each on 16 vCPUs (Intel Xeon).", "rev-vdW-DF2 relaxation of a slab in our DFT code (72 atoms): 34 s on 16 vCPUs (AMD EPYC).", "rev-vdW-DF2 single point on a slab in our DFT code, with a search for lower electronic states, 3 runs (72 to 77 atoms): 25 to 893 s each on 16 vCPUs (AMD EPYC, Intel Xeon).", "r²SCAN+rVV10 single point on a slab in our DFT code, with a search for lower electronic states, 2 runs (72 to 77 atoms): 122 to 239 s each on 16 vCPUs (AMD EPYC).", "optB88-vdW single point on a slab in our DFT code, with a search for lower electronic states, 2 runs (72 to 77 atoms): 38 to 199 s each on 16 vCPUs (AMD EPYC, Intel Xeon).", "RPBE single point on a slab in our DFT code, with a search for lower electronic states, 2 runs (72 to 77 atoms): 29 to 52 s each on 16 vCPUs (AMD EPYC).", "searches for saddles and their ends with a learned potential, and not DFT (77 atoms): 28 s on one shared H100.", "rev-vdW-DF2 force constants of an adsorbate by finite differences in our DFT code (77 atoms): 501 s on 16 vCPUs (AMD EPYC)."]}